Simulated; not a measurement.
{"formula": "Cs2CdBr4", "space_group": "Pnma", "property": "spin–orbit splittings at the band edges", "method": {"name": "r²SCAN with spin–orbit coupling", "program": "dft", "known_error": "In our tests on 11 semiconductors with no atom heavier than tellurium, r²SCAN's split-off energies were typically 5% under the measured ones (in Carrier and Wei, arXiv:cond-mat/0403409), while its gaps are usually too narrow, and its spin splittings have had only one test against measurement (Sakano et al., arXiv:1205.3005)."}, "notes": ["The bands, and so the gap, were made self-consistent with spin–orbit coupling, with no atom moved.", "The crystal has an inversion, which with time reversal keeps every level twofold, so no band's spins are split.", "The remaining notes are on the crystal's structure and ground state.", "A real form can lie above another if it is made at high pressure or temperature. DFT can also misrank two forms, as r²SCAN puts rutile above anatase, and hcp Co above bcc.", "The gap of a halide in r²SCAN+rVV10 is typically 25 to 35% too narrow, by our tests."], "caution": "The crystal's structure or ground state is in some doubt; see the notes after the results.", "structure": {"cell": {"a": 10.259, "b": 7.8, "c": 13.747}, "sites": [["Cs", "4c", 0.021, 0.25, 0.1688], ["Cs", "4c", 0.3808, 0.25, 0.9138], ["Cd", "4c", 0.2778, 0.25, 0.5768], ["Br", "4c", 0.0279, 0.25, 0.9022], ["Br", "4c", 0.1809, 0.25, 0.4017], ["Br", "8d", 0.1711, 0.5159, 0.6557]], "relaxed_in": "r²SCAN+rVV10", "starting_structure": "a measured one from the Crystallography Open Database"}, "values": {"r²SCAN_gap_without_the_coupling_eV": 3.91, "r²SCAN_gap_with_the_coupling_eV": 3.82, "valence_top_at": "Γ", "conduction_bottom_at": "Γ", "valence_spin_splitting_meV": 0, "valence_spin_splitting_coefficient_α_eV_Å": 0, "conduction_spin_splitting_meV": 0, "conduction_spin_splitting_coefficient_α_eV_Å": 0}, "ground_state": {"method": "r²SCAN+rVV10", "program": "dft", "energy_above_hull_meV_per_atom": 23, "magnetic_order": "none"}, "notes_on_the_results": {"notes": ["Without the coupling, neither edge is a threefold level that lies clear of the other bands, so no split-off energy is given.", "The remaining notes are on the crystal's structure and ground state.", "Another structure of this formula, one built by analogy with a form of Cs₂CdCl₄, in space group I4/mmm, lies 17 meV per atom below the crystal."]}, "run_times": {"this_property": ["r²SCAN single point (28 atoms, 12 k-points): 20 s on 4 vCPUs (Intel Xeon).", "r²SCAN single point (28 atoms, 36 k-points): 12 s on 16 vCPUs (AMD EPYC).", "r²SCAN single point with band energies, 2 runs (28 atoms, 12 k-points): 11 s (bands at 4 k-points) and 26 s (bands at 28 k-points) on 16 vCPUs (AMD EPYC).", "r²SCAN+SOC single point with band energies (28 atoms, 12 k-points, with a search for the band edges over many further k-points): 37 s on 16 vCPUs (AMD EPYC).", "Together these used 24 vCPU-minutes."]}}